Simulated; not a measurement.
{"formula": "CaTiSiO5", "space_group": "C2/c", "property": "relaxed structure and ground state", "method": {"name": "PBEsol", "program": "dft", "in_general": "The crystal is relaxed with density functional theory in a plane-wave PAW code, using PBEsol, a GGA functional, with spin. DFT starts from a learned potential's guess (PET-MAD or PET-OMat) where that lies near the starting structure, and from the starting structure too where the guess goes far. A few collinear magnetic orders are tried wherever a moment survives, and the relaxation keeps the starting symmetry unless such an order lowers it. All this is at 0 K, for perfectly ordered crystals, without zero-point energy, spin–orbit coupling, a Hubbard U or long-range dispersion forces."}, "values": {"volume_Å3_per_atom": 11.45, "density_g_per_cm3": 3.55, "formation_energy_eV_per_atom": -3.13, "band_gap_eV": 3.08, "least_direct_gap_eV": 3.19, "magnetic_order": "none"}, "structure": {"cell": {"a": 6.564, "b": 8.675, "c": 7.035, "beta": 113.86}, "sites": [["Ca", "4e", 0, 0.3291, 0.25], ["Ti", "4a", 0, 0, 0], ["Si", "4e", 0, 0.6809, 0.25], ["O", "4e", 0, 0.0703, 0.25], ["O", "8f", 0.1021, 0.2125, 0.616], ["O", "8f", 0.1858, 0.4365, 0.911]], "relaxed_in": "PBEsol", "starting_structure": "a calculated one from the Materials Project", "before_relaxation": {"space_group": "C2/c", "cell": {"a": 6.637, "b": 8.791, "c": 7.118, "beta": 113.81}, "sites": [["Ca", "4e", 0, 0.3293, 0.25], ["Ti", "4a", 0, 0, 0], ["Si", "4e", 0, 0.6809, 0.25], ["O", "4e", 0, 0.0692, 0.25], ["O", "8f", 0.1004, 0.2129, 0.6161], ["O", "8f", 0.1856, 0.4358, 0.9088]]}}, "measured": ["Measured at 298 K, in space group P2_1/c: a = 6.562 Å, b = 8.714 Å, c = 7.068 Å and β = 113.82° (Taylor and Brown, American Mineralogist 61, 435, 1976; COD 9000509). The relaxed volume is 0.9% smaller. The relaxed crystal is more symmetric than the measured one: its cell's shape differs by strains of up to 0.3%, and its atoms are displaced by up to 0.10 Å. The measured crystal has twice as many atoms in its primitive cell."], "notes_on_the_results": {"notes": ["Relaxed CaTiSiO₅: space group C2/c, 16 atoms in the primitive cell, 11.45 Å³ per atom, 3.55 g/cm³", "Neighbours: Ca has 9 O (7 at 2.25 to 2.59 and 2 at 3.22 Å) and 1 Si at 3.05 Å [2 more O at 3.57 Å]. Ti has 6 O (2 at 1.86, 2 at 1.98 and 2 at 2.02 Å) [TiO₆ octahedron]. Si has 4 O at 1.64 Å [SiO₄ tetrahedron, angles 103 to 113°]. O1 has 2 Ti at 1.86 Å (142° apart) and 1 Ca at 2.25 Å. O2 has 1 Si at 1.64 Å, 1 Ti at 2.02 Å (Si–O–Ti 127°) and 2 Ca at 2.42 and 2.59 Å. O3 has 1 Si at 1.64 Å, 1 Ti at 1.98 Å (Si–O–Ti 141°) and 2 Ca at 2.41 and 3.22 Å. The shortest Ti–Si distance is 3.28 Å, Ca–Ti 3.35 Å, Ti–Ti 3.52 Å, Si–Si 3.90 Å and Ca–Ca 3.96 Å.", "Formation energy: −3.130 eV per atom, from fcc Ca (space group Fm-3m), ω-Ti (space group P6/mmm; PBEsol puts this form 14 meV per atom lower than hcp Ti), Si (space group Fd-3m) and O₂ molecules.", "Magnetism: no moments survive from a start with parallel spins.", "Band gap (PBEsol): 3.08 eV, indirect, from a point near k = (0.38, 0, −0.23) to Γ. The least direct gap is 3.19 eV, at a point near k = (0, 0.22, 0). Here k is in the reciprocal axes of the conventional cell."]}, "run_times": {"this_calculation": ["The learned potential PET-MAD, first guess at the structure, which DFT may not use (16 atoms): 13 s on 4 vCPUs (AMD EPYC).", "PBEsol single point, 2 runs (16 atoms): 34 s (48 k-points, spin-polarised) and 48 s (245 k-points) on 4 vCPUs (Intel Xeon).", "PBEsol relaxation (16 atoms, 48 k-points, 6 steps): 43 s on 4 vCPUs (Intel Xeon).", "PBEsol single point with band energies, 3 runs (16 atoms, 48 k-points): from 19 s (bands at 25 k-points) to 51 s (bands at 109 k-points) on 4 vCPUs (Intel Xeon), summing to 96 s.", "Together these used 16 vCPU-minutes."]}}